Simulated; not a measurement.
{"material": "amorphous Ti₃₇Hf₃₂Al₃₁ oxide", "nominal_atomic_percent": {"Al": 10.9, "Hf": 11.25, "O": 64.85, "Ti": 13.01}, "how_its_cells_were_made": "The learned potential PET-MAD-S 1.6 cooled 6 melts of about 100 atoms (starting temperature 4000 to 4300 K) at 88 to 95 K/ps, with its pressure corrected to DFT's, to 45% of their starting temperature, and then to 300 K in a few ps. VASP, in r²SCAN+rVV10 without spin, then relaxed each glass's atoms and volume at 0 K. Springs kept the hot anions from pairing. So fast a quench leaves more disorder than a real glass has, and the composition may really crystallise or unmix.", "cell": "Number 6 of 6. One cell's values scatter about the glass's.", "atoms_in_the_cell": {"Al": 12, "Hf": 11, "O": 66, "Ti": 13}, "structure": {"method": "A learned potential's quench, last relaxed in r²SCAN+rVV10 by our DFT code.", "cubic_cell_side_angstrom": 10.482, "positions_angstrom": {"Al": [[8.85, 2.94, 5.36], [3.28, 5.14, 7.42], [9.88, 9.93, 0.77], [1.39, 4.23, 4.62], [6.52, 10.04, 3.42], [2.35, 9.51, 2.48], [8.2, 7.88, 2.32], [0.94, 4.72, 9.63], [7.63, 1.8, 1.04], [6.25, 3.32, 4.76], [9.1, 6.88, 10.36], [9.09, 0.0, 4.49]], "Hf": [[4.21, 0.06, 8.7], [10.01, 7.71, 4.73], [8.85, 5.06, 2.7], [3.85, 1.62, 3.36], [2.29, 2.17, 0.13], [3.79, 6.46, 10.06], [1.49, 5.8, 1.84], [6.77, 5.56, 7.83], [5.86, 0.56, 6.06], [1.86, 10.15, 5.82], [1.48, 8.83, 9.61]], "O": [[6.6, 0.49, 1.91], [10.24, 9.96, 5.67], [8.25, 0.02, 7.55], [10.33, 6.59, 2.94], [7.9, 4.06, 4.24], [6.25, 7.21, 6.47], [2.08, 4.17, 6.44], [4.14, 3.58, 7.65], [4.81, 6.23, 8.24], [6.21, 2.85, 0.56], [1.85, 4.19, 0.62], [8.11, 1.58, 9.83], [3.74, 5.64, 1.63], [10.39, 5.67, 0.35], [3.41, 6.42, 6.24], [2.18, 5.67, 3.9], [5.7, 10.06, 9.95], [3.22, 7.95, 2.81], [1.2, 9.29, 7.56], [4.84, 4.62, 10.16], [0.34, 6.38, 5.98], [4.97, 7.05, 4.27], [10.22, 10.03, 9.51], [6.46, 8.5, 2.52], [3.62, 0.68, 6.79], [1.39, 8.41, 4.44], [8.0, 6.4, 9.03], [5.43, 9.45, 7.29], [8.1, 6.81, 3.94], [8.22, 5.52, 6.48], [10.4, 3.78, 5.48], [2.61, 2.88, 4.4], [5.05, 0.08, 4.18], [9.48, 1.67, 4.14], [8.09, 6.32, 1.36], [4.08, 1.88, 9.67], [5.8, 4.76, 5.69], [8.88, 8.49, 0.76], [2.41, 0.16, 9.71], [9.02, 8.03, 6.62], [8.64, 3.22, 1.71], [4.79, 2.26, 5.33], [10.33, 4.78, 8.2], [2.35, 5.57, 8.85], [9.13, 9.13, 3.34], [3.42, 8.77, 5.82], [5.88, 1.41, 8.01], [1.23, 2.93, 9.04], [3.65, 2.73, 1.67], [1.46, 1.67, 6.52], [2.08, 7.22, 0.37], [1.03, 9.4, 1.27], [5.59, 2.91, 3.15], [2.32, 0.23, 3.84], [10.24, 7.58, 8.9], [1.13, 1.64, 1.66], [9.15, 0.82, 1.58], [7.23, 2.17, 5.75], [0.29, 4.05, 2.94], [3.8, 10.39, 1.73], [3.51, 8.39, 8.78], [6.03, 5.4, 2.58], [6.96, 3.65, 8.38], [7.41, 10.2, 4.9], [9.28, 2.45, 7.13], [4.98, 7.77, 0.69]], "Ti": [[5.11, 3.96, 1.63], [3.2, 2.56, 6.29], [4.5, 7.87, 7.11], [5.38, 9.63, 1.08], [10.13, 2.25, 2.43], [0.47, 3.15, 7.26], [2.93, 7.29, 4.63], [9.68, 6.34, 7.38], [9.73, 9.4, 7.68], [6.55, 6.24, 4.97], [4.94, 6.89, 2.41], [5.38, 3.1, 9.24], [7.81, 1.72, 8.14]]}}, "density": {"method": "The volume that VASP's r²SCAN+rVV10 gave after the learned potential's quench.", "known_error": "It was 4% from the measured density (root mean square) in 45 oxide glasses and dense films.", "g_per_cm3": 5.72}, "thermal_conductivity": {"method": "Calculated by the harmonic theory of Allen and Feldman, in r²SCAN+rVV10 without spin, by our plane-wave PAW DFT code. That relaxed the cell's atoms again at its volume, to 0.003 eV/Å, and found its force constants by perturbation theory, at 500 eV and Γ. They were interpolated to 4×4×4 wavevectors, with the long-ranged forces of the Born charges. A mode's diffusivity sums its couplings to the others by the heat flux, and we gave that sum's delta function a Gaussian's standard deviation of 1.3 meV, which is four spacings of the lower half of the modes. The modes have Bose–Einstein statistics, and the structure is frozen at every temperature. Anharmonicity, the long free paths of sound waves, any electrons' heat and a film's interfaces are left out.", "known_error": "It usually reads low, and it failed its check on films. For about 55 bulk oxide glasses at room temperature, it gave a median 0.8 of the measured value, and 0.65 to 1.1 for eight in ten. About a quarter of those were measured as diffusivities, which we multiplied by our own heat capacities. For 19 oxide and nitride films the median was 0.8 too, but that range was 0.5 to 1.6, and it predicted the changes between one laboratory's films no better than assuming none. In–Zn and In–Ga–Zn oxides read 0.45 to 0.75, and no oxide of Hf or Zr could be checked. Other temperatures are nearly unchecked, and the cold values can be much lower still, as Si₃N₄'s was at 100 K.", "at_300_k_w_per_m_k": 1.01, "along_x_y_and_z_at_300_k_w_per_m_k": [0.972, 0.971, 1.08], "by_temperature_w_per_m_k": {"100 K": 0.412, "150 K": 0.623, "200 K": 0.79, "250 K": 0.916, "300 K": 1.01, "400 K": 1.13, "500 K": 1.19, "600 K": 1.23}}, "dielectric_response": {"method": "Perturbation theory in r²SCAN+rVV10 by our DFT code, on a shifted 2×2×2 mesh, with the ions' part from the harmonic modes at Γ. One soft mode can dominate that part in a cell.", "known_error": "These weren't themselves checked against measurements. In 356 oxide cells both constants were a median 2% above those of a method in VASP, whose static constant erred by about 25% against measured oxides. That one was 1.6 to 1.8 times too high for five of nine films with much La or Zr, and only 0.4 to 0.6 of the four highest measured constants, those of Nb₂O₅, SrTa₂O₆, LaLuO₃ and a bismuth borate.", "electronic_dielectric_constant": 4.33, "static_dielectric_constant": 18.9, "mean_born_charges_e": {"Al": 3.1, "Hf": 5.06, "O": -2.34, "Ti": 4.73}}, "run_times": ["r²SCAN+rVV10 relaxation, perturbation theory with a field and Allen–Feldman sums in our DFT code (102 atoms): 570 s on 16 vCPUs (AMD EPYC)."]}